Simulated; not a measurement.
{"series": "Ir(EtCp)(chd)* + O* → Ir(cyclo[C(CHCH3)CHCHCHCH])(chd)* + OH* (EtCp is ethylcyclopentadienyl, C7H9) (chd is 1,3-cyclohexadiene, C6H8) on Ir(211)", "what_changes": "the layer that covers the face", "about": "These values are gathered from the members' own records, and the series may have further members that aren't given here. A pair of members is compared in the methods that have both. The methods disagree on it if two put it in opposite orders, each by more than any stated margin, and it's otherwise too close to tell if one is within that margin. Signs are counted likewise. A percentage is null where the mean size is within the margin. Agreement between methods doesn't show that they're right.", "quantities": [{"quantity": "the top above the reactants, in eV", "methods_and_checks": ["Plane-wave PAW DFT. rev-vdW-DF2 made the structures and vibrations, from starts that learned potentials proposed, and r²SCAN+rVV10, optB88-vdW and RPBE are single points on those structures. optB88-vdW is close kin to rev-vdW-DF2, so their agreement shows little. RPBE has no dispersion, so it binds large fragments too weakly, to the slab and to each other. A star marks what is adsorbed. Energies are electronic, with no zero-point energy unless they say so. PET-MAD ran with D3 dispersion. A covered cell keeps its whole layer, and no barrier to getting through that is counted. Against 15 barriers of small molecules on Ru, Rh, Ir and NiAl, derived from measurements (three are those of functionals that match molecular beams, one of them RPBE), the mean absolute error was 0.41 eV (46% of the mean size) in rev-vdW-DF2, 0.50 (55%) in r²SCAN+rVV10, 0.35 (39%) in optB88-vdW and 0.16 (18%) in RPBE. On average rev-vdW-DF2 put the 7 from the gas 0.56 eV (77%) too low, the 5 splittings on the surface 0.29 eV (31%) too low and the 3 recombinations 0.28 eV (22%) too high. In rev-vdW-DF2, 29 differences between them of over 0.2 eV (0.87 on average) were 58% off, and 86% had the right sign. So rev-vdW-DF2 missed our pass mark (0.2 eV and 25%, with differences under 50% off and 85% right in sign). RPBE met it. Trends between faces are barely tested. No measured case had a halogen, a precursor or a large ligand, or was on Mo or a silicide. That check is of clean faces. Among spectators only two values were checked, water's binding among O on Ru and CO's barrier to burning among O on Rh (with 0.44 of a layer, against the measured 0.5), and the mean absolute error was 0.18 eV (20% of the mean size) in rev-vdW-DF2, 0.33 (37%) in r²SCAN+rVV10, 0.18 (21%) in optB88-vdW and 0.27 (30%) in RPBE. These are too few for a pass."], "members": [{"member": "none", "rev-vdW-DF2": 1.95, "r²SCAN+rVV10": 2.07, "optB88-vdW": 2.03, "RPBE": 2.03}, {"member": "O*, 14 in the cell, or 7.7 a nm²", "note": "Its own record lists doubts.", "rev-vdW-DF2": 1.52, "r²SCAN+rVV10": 1.95, "optB88-vdW": 1.46, "RPBE": 1.24}], "agreement": {"margin": 0.05, "all methods but RPBE": {"on_each_member's_sign": {"agree": 2, "disagree": 0}, "on_each_pair's_order": {"agree": 1, "disagree": 0}}, "all methods": {"on_each_member's_sign": {"agree": 2, "disagree": 0}, "on_each_pair's_order": {"agree": 1, "disagree": 0}}, "r²SCAN+rVV10 against rev-vdW-DF2": {"on_each_member's_sign": {"agree": 2, "disagree": 0}, "on_each_pair's_order": {"agree": 1, "disagree": 0}, "mean_difference": 0.275, "mean_absolute_difference_as_percent_of_the_mean_size": 15.9, "mean_absolute_difference_in_changes_between_members_as_percent_of_their_mean_size": 72.1}, "optB88-vdW against rev-vdW-DF2": {"on_each_member's_sign": {"agree": 2, "disagree": 0}, "on_each_pair's_order": {"agree": 1, "disagree": 0}, "mean_difference": 0.01, "mean_absolute_difference_as_percent_of_the_mean_size": 4.0, "mean_absolute_difference_in_changes_between_members_as_percent_of_their_mean_size": 32.6}, "RPBE against rev-vdW-DF2": {"on_each_member's_sign": {"agree": 2, "disagree": 0}, "on_each_pair's_order": {"agree": 1, "disagree": 0}, "mean_difference": -0.1, "mean_absolute_difference_as_percent_of_the_mean_size": 10.4, "mean_absolute_difference_in_changes_between_members_as_percent_of_their_mean_size": 83.7}}}]}